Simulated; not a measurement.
{"formula": "Cs3Sb2Br9", "space_group": "P-3m1", "property": "relaxed structure and ground state", "method": {"name": "vdW-DF3-opt2", "program": "VASP 6.6.1", "in_general": "The crystal is relaxed with density functional theory in VASP, a plane-wave PAW code, using vdW-DF3-opt2, a nonlocal van der Waals functional, with spin. DFT starts from a learned potential's guess (PET-MAD or PET-OMat) where that lies near the starting structure, and from the starting structure too where the guess goes far. A few collinear magnetic orders are tried wherever a moment survives, and the relaxation keeps the starting symmetry unless such an order lowers it. All this is at 0 K, for perfectly ordered crystals, without zero-point energy, spin–orbit coupling or a Hubbard U. VASP gives the energies, forces and stresses, and our own optimiser moves the atoms and the cell, with the stress corrected for the finite cutoff."}, "values": {"volume_Å3_per_atom": 36.42, "density_g_per_cm3": 4.43, "formation_energy_eV_per_atom": -1.221, "band_gap_eV": 1.76, "least_direct_gap_eV": 1.77, "magnetic_order": "none"}, "structure": {"cell": {"a": 7.806, "c": 9.661}, "sites": [["Cs", "1a", 0, 0, 0], ["Cs", "2d", "1/3", "2/3", 0.3309], ["Sb", "2d", "1/3", "2/3", 0.8075], ["Br", "3e", 0.5, 0, 0], ["Br", "6i", 0.1654, 0.8346, 0.6589]], "relaxed_in": "vdW-DF3-opt2", "starting_structure": "a measured one from the Crystallography Open Database", "before_relaxation": {"space_group": "P-3m1", "cell": {"a": 7.93, "c": 9.716}, "sites": [["Cs", "1a", 0, 0, 0], ["Cs", "2d", "1/3", "2/3", 0.315], ["Sb", "2d", "1/3", "2/3", 0.82], ["Br", "3e", 0.5, 0, 0], ["Br", "6i", 0.163, 0.837, 0.655]]}}, "measured": ["Measured at an unlisted temperature: a = 7.930 Å and c = 9.716 Å (Izvestiya Akademii Nauk SSSR, Neorganicheskie Materialy 29, 410, 1993; COD 1537138). The relaxed volume is 3.6% smaller. In the measured cell, the relaxed fractional coordinates put every atom within 0.16 Å of its measured place."], "notes_on_the_results": {"notes": ["Relaxed Cs₃Sb₂Br₉: space group P-3m1, 14 atoms in the primitive cell, 36.42 Å³ per atom, 4.43 g/cm³", "Neighbours: Cs1 has 12 Br (6 at 3.90 and 6 at 3.98 Å) [CsBr₁₂ cuboctahedron]. Cs2 has 12 Br (9 at 3.90 and 3 at 3.91 Å) [CsBr₁₂ cuboctahedron]. Sb has 6 Br (3 at 2.69 and 3 at 2.92 Å) [SbBr₆ octahedron, angles 84 to 94°]. Br1 has 2 Sb at 2.92 Å (180° apart) and 4 Cs (2 at 3.90 and 2 at 3.91 Å). Br2 has 1 Sb at 2.69 Å and 4 Cs (3 at 3.90 and 1 at 3.98 Å).", "DFT ends in this structure both from the starting structure and from a learned potential's guess.", "Formation energy: −1.221 eV per atom, from bcc Cs (space group Im-3m), rhombohedral Sb (space group R-3m) and solid Br₂ (space group Cmce).", "Magnetism: no moments survive from a start with parallel spins.", "Band gap (vdW-DF3-opt2): 1.76 eV, indirect, from a point near k = (0.08, 0.08, 0) to Γ. At their nearest, the two edges' k-points lie 0.12 Å⁻¹ apart. The least direct gap is 1.77 eV, at Γ. Here k is in the reciprocal axes of the conventional cell."]}, "run_times": {"this_calculation": ["VASP, vdW-DF3-opt2 single point, 2 runs (14 atoms, 18 k-points, spin-polarised, light settings): 1.7 min each on 16 vCPUs (Intel Xeon).", "The learned potential PET-OMat, finite-difference Hessian to precondition DFT's relaxation, 3 runs (14 atoms): 11 to 13 s each on 4 vCPUs (AMD EPYC), summing to 37 s.", "VASP, vdW-DF3-opt2 relaxation, 3 runs (14 atoms): from 4.0 min (48 k-points, 3 steps) to 4.7 min (18 k-points, 4 steps) on 16 vCPUs (AMD EPYC), summing to 13 min.", "VASP, vdW-DF3-opt2 single point with band energies (14 atoms, 18 k-points, bands at 83 k-points): 5.3 min on 16 vCPUs (AMD EPYC).", "Together these used 5.8 vCPU-hours."]}}